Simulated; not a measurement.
{"formula": "CaMg(TeO3)2", "space_group": "C2/c", "property": "lattice thermal conductivity", "of": {"temperature_K": 300}, "method": {"name": "the phonons' Boltzmann equation with three-phonon, four-phonon and isotope scattering, and wave-like tunnelling between branches, on forces from r²SCAN", "program": "The DFT code, phono3py 4.13 and FourPhonon 1.3, with our own scripts for the force constants", "known_error": "In our test of r²SCAN near 300 K on 7 crystals with such strongly damped phonons, it was typically a factor of 1.4 from the measured value, and mostly too low."}, "notes": ["The crystal is taken as perfectly ordered, and any mixing of its elements on one kind of site, as in a solid solution, would usually lower the conductivity, and greatly if their masses differ widely.", "The conductivity is a mean over directions, for the perfect lattice as it is at 0 K, whether or not that survives to this temperature.", "The force constants were fitted to the forces in 70 randomly displaced supercells, with Born charges found by perturbation theory with r²SCAN.", "The strongest bonds set the cubic forces' share, which says little of a loosely held atom.", "The carriers' medians are weighted by the heat that each mode carries, and that of the free path needn't be the product of the other two. These medians follow whichever modes still carry the heat, so more scattering can raise them.", "Branches are counted from the lowest at each wavevector.", "The phonons' mesh has 350 wavevectors, and a listed mode's share of the heat is that of all its equivalent wavevectors together. The modes nearest Γ also stand for the longer waves that the mesh misses, so their shares, and those of the lowest frequencies, depend on the mesh. The four-phonon rates are sampled at random, so the lifetime and share of a mode that is scattered mostly that way can be far off.", "Tunnelling between branches is in the conductivity, and is left out of the shares of the heat and of the medians.", "An element's sites are numbered in the order in which the structure lists them.", "Wavevectors q are in the reciprocal axes of the conventional cell.", "The values leave out spin–orbit coupling.", "The remaining notes are on the crystal's structure and ground state.", "The gap in r²SCAN is typically 20 to 30% too narrow, by our tests."], "caution": "Some of these results are doubtful; see the notes after them.", "structure": {"cell": {"a": 10.195, "b": 10.323, "c": 7.005, "beta": 116.17}, "sites": [["Ca", "4e", 0, 0.0597, 0.25], ["Mg", "4e", 0, 0.7418, 0.25], ["Te", "8f", 0.1951, 0.3622, 0.2709], ["O", "8f", 0.099, 0.1207, 0.6469], ["O", "8f", 0.1288, 0.367, 0.9789], ["O", "8f", 0.1912, 0.1829, 0.301]], "relaxed_in": "r²SCAN", "starting_structure": "a calculated one from the Alexandria database"}, "values": {"conductivity_W_per_m_K": 1.4, "conductivity_by_axis_W_per_m_K": {"a": 1.6, "b": 1.1, "c": 1.5}, "principal_conductivities_W_per_m_K": [1.1, 1.4, 1.8], "isotopically_pure_conductivity_W_per_m_K": 1.4, "conductivity_in_100_nm_grains_W_per_m_K": 1.3, "conductivity_by_axis_within_one_100_nm_grain_W_per_m_K": {"a": 1.4, "b": 0.88, "c": 1.3}, "frequency_below_which_heat_is_carried_in_100_nm_grains_cm-1": {"50%": 59, "90%": 290}, "percent_of_heat_by_the_lowest_three_branches_in_100_nm_grains": 43, "lattice_thermal_diffusivity_mm2_per_s": 0.72, "isochoric_heat_capacity_MJ_per_m3_K": 1.96, "heat_carriers": {"median_free_path_nm": 5.2, "median_speed_km_per_s": 1.8, "median_lifetime_ps": 3.3, "percent_of_heat_capacity_that_carries_half_the_heat": 2.2}, "frequency_below_which_heat_is_carried_cm-1": {"50%": 49, "90%": 273}, "percent_of_heat_by_frequency_cm-1": {"0 to 50": 52, "50 to 100": 19, "100 to 150": 5, "150 to 200": 8, "200 to 250": 5, "250 to 300": 4, "300 to 350": 3, "over 350": 5}, "percent_of_heat_by_branch": {"1": 15, "2": 22, "3": 14, "4": 8, "5": 4, "6": 1, "7 to 60": 36}, "modes_that_carry_the_most_heat": [{"branch": 3, "at": "q = (0, 1/5, 0)", "equivalent_wavevectors": 2, "frequency_cm-1": 25, "speed_km_per_s": 3.6, "lifetime_ps": 25, "percent_of_heat": 3.8}, {"branch": 2, "at": "q = (0, 0, 1/7)", "equivalent_wavevectors": 2, "frequency_cm-1": 16, "speed_km_per_s": 2.4, "lifetime_ps": 39, "percent_of_heat": 2.7}, {"branch": 2, "at": "q = (1/5, 0, 0)", "equivalent_wavevectors": 2, "frequency_cm-1": 20, "speed_km_per_s": 2.7, "lifetime_ps": 29, "percent_of_heat": 2.7}, {"branch": 2, "at": "q = (0, 1/5, 1/7)", "equivalent_wavevectors": 4, "frequency_cm-1": 26, "speed_km_per_s": 2.8, "lifetime_ps": 16, "percent_of_heat": 2.6}, {"branch": 2, "at": "q = (1/5, 1/5, 0)", "equivalent_wavevectors": 4, "frequency_cm-1": 26, "speed_km_per_s": 2.8, "lifetime_ps": 13, "percent_of_heat": 2.1}, {"branch": 1, "at": "q = (1/5, 1/5, 0)", "equivalent_wavevectors": 4, "frequency_cm-1": 16, "speed_km_per_s": 1.8, "lifetime_ps": 32, "percent_of_heat": 2.1}, {"branch": 3, "at": "q = (1/5, 0, 0)", "equivalent_wavevectors": 2, "frequency_cm-1": 28, "speed_km_per_s": 4.0, "lifetime_ps": 11, "percent_of_heat": 2.1}, {"branch": 1, "at": "q = (1/5, 0, 0)", "equivalent_wavevectors": 2, "frequency_cm-1": 15, "speed_km_per_s": 2.2, "lifetime_ps": 33, "percent_of_heat": 1.9}], "heat_capacity_weighted_anharmonic_linewidth_percent_of_frequency": 4.1, "cubic_forces_at_classical_thermal_displacements_percent_of_harmonic": 18, "four_phonon_percent_of_heat_carrying_phonons_scattering": 19, "tunnelling_percent_of_conductivity": 26}, "ground_state": {"method": "r²SCAN", "program": "dft", "energy_above_hull_meV_per_atom": 95, "magnetic_order": "none"}, "notes_on_the_results": {"notes": ["The direction of the lowest principal value lies along b.", "The conductivity would be 22% higher without four-phonon scattering, and unchanged in the relaxation-time approximation.", "Our own correction for the longest sound waves, which phono3py's mesh samples poorly, gives 9% of the conductivity.", "The grains' walls are taken to scatter every phonon. The conductivity in grains includes 0.37 W/(m K) of tunnelling, which was calculated again with the walls' scattering added to the modes' widths. The values by axis within one grain include tunnelling.", "Tunnelling isn't calculated again for the mean values without four-phonon scattering and with one isotope of each element, but is held at 0.37 W/(m K).", "By the fitted force constants, the lowest optical mode at Γ is 37 cm⁻¹, moving the atoms mostly along b, with 80% of its kinetic energy on Te and 18% on O (16% on O3); and the lowest mode of the waves that double the cell, at the zone-boundary point q = (1, 0, 0), is 21 cm⁻¹, with 67% of its kinetic energy on Te and 26% on O (11% on O2). Under 40 cm⁻¹ the fit can be off by tens of cm⁻¹, and can hide a weak instability. A mode can be low because its atoms are heavy, so these shares needn't show which atom is held most loosely.", "At 300 K its phonons are strongly damped. Heat then also shifts their frequencies, which is left out, and can change the value by a third or more.", "A separate calculation of its harmonic spectrum, by frozen waves, found no imaginary mode at its own wavevectors."]}, "run_times": {"this_property": ["Drawing of randomly displaced supercells: 2 s on 4 vCPUs (AMD EPYC).", "r²SCAN single point, 60 runs: from 7 s (100 atoms, 2 k-points) to 52 s (100 atoms, 2×2×2 k-mesh) on 16 vCPUs, summing to 18 min.", "r²SCAN single point, 14 runs (60 atoms, 4 k-points): 13 to 30 s each on 4 vCPUs, summing to 6.0 min.", "r²SCAN DFPT permittivity and Born charges with their ground state (20 atoms, 36 k-points, further k-points of its own for the field's response): 16 s on 16 vCPUs (Intel Xeon).", "phono3py and FourPhonon, phonon Boltzmann transport with three-phonon scattering and randomly sampled four-phonon processes, after a fit of force constants to given forces (20 atoms, 350 three-phonon q-points): 6.6 min on 16 vCPUs (AMD EPYC).", "Together these used 7.0 vCPU-hours."]}}